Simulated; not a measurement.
{"formula": "PdPtAgSb", "space_group": "F-43m", "property": "plasma frequency and Fermi velocity", "method": {"name": "r²SCAN", "program": "The DFT code and BoltzTraP2 26.3.1", "known_error": "In our tests on 28 metals, its plasma frequencies missed the measured ones by 13% in the median and were mostly too high, most of all in the magnets Fe and FeSn, at 1.7 and 2.6 times the measured."}, "notes": ["BoltzTraP2 interpolated the bands from 104 irreducible k-points. The sums over the Fermi surface are at 300 K, without spin–orbit coupling. The plasma frequency is Drude's, unscreened. All electrons are taken to have one mean free path λ, which isn't calculated. Correlations that make electrons heavier are left out."], "structure": {"cell": {"a": 6.511}, "sites": [["Pd", "4a", 0, 0, 0], ["Pt", "4b", 0.5, 0.5, 0.5], ["Ag", "4c", 0.25, 0.25, 0.25], ["Sb", "4d", 0.75, 0.75, 0.75]], "relaxed_in": "r²SCAN", "starting_structure": "a calculated one from the Alexandria database"}, "values": {"plasma_frequency_eV": 6.04, "rms_fermi_velocity_1e5_m_per_s": 8.36, "resistivity_times_mean_free_path_1e-16_ohm_m2": 11.3}, "ground_state": {"method": "r²SCAN", "program": "dft", "energy_above_hull_meV_per_atom": 93, "magnetic_order": "none"}, "notes_on_the_results": {"notes": ["On their own k-mesh, these sums have 0.35 states per eV and atom at the Fermi level."]}, "run_times": {"this_property": ["r²SCAN single point with band energies, 3 runs (4 atoms, 9×9×9 k-mesh): from 10 s (bands at 45 k-points) to 30 s (bands at 320 k-points) on 4 vCPUs (Intel Xeon), summing to 52 s.", "BoltzTraP2, band interpolation and Boltzmann transport, 2 runs (4 atoms, 3 bands): 7 s (45 irreducible k-points) and 9 s (104 irreducible k-points) on 4 vCPUs (AMD EPYC).", "Together these used 4.5 vCPU-minutes."]}}